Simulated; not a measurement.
{"formula": "ErPS4", "space_group": "I4_1/acd", "property": "elastic stiffness", "method": {"name": "r²SCAN, from the stresses under strains of about 1% with the atoms relaxed, at 0 K", "program": "our DFT code", "known_error": "In our tests of r²SCAN on semiconductors and insulators without moments, the bulk modulus was typically 6% from the measured one (167 crystals), and the shear modulus 4%, mostly too high (57)."}, "notes": ["The constants are the independent ones, in Voigt's notation, with x along a and y in the plane of a and b.", "The first three moduli are a polycrystal's, as Hill's means of Reuss's and Voigt's bounds, and they give the sound speeds and the Debye temperature. The hydrostatic bulk modulus is a single crystal's, in the limit of zero pressure. The minimum conductivity is Cahill's estimate of what vibrations alone would carry in the same solid fully disordered, at high temperature, and isn't the crystal's.", "An elastically stable crystal can still have unstable vibrations.", "With 4f held in the core, any softening from those electrons' order or their response to a strain is left out. In our tests on 19 such crystals of trivalent lanthanides, eight of them elements, the bulk modulus was typically 4% from the measured one.", "The remaining notes are on the crystal's structure and ground state.", "A real form can lie above another if it is made at high pressure or temperature. DFT can also misrank two forms, as r²SCAN puts rutile above anatase, and hcp Co above bcc.", "Er is calculated as trivalent, with its 4f electrons held in the core, so their moment and levels are left out. Its PAW file is pslibrary's, regenerated with an added f projector that was set by agreement with VASP.", "The gap in r²SCAN is usually too narrow, but the 4f levels that are left out, above all Pr's and Tb's, can really lie inside a wide gap, and make the real one narrower still."], "values": {"bulk_modulus_GPa": 46.9, "shear_modulus_GPa": 26.3, "young_modulus_GPa": 66.5, "poisson_ratio": 0.26, "elastically_stable": true, "elastic_constants_GPa": {"C11": 68.7, "C12": 34.8, "C13": 28.8, "C33": 105, "C44": 28.6, "C66": 28.2}, "density_g_per_cm3": 4.02, "hydrostatic_bulk_modulus_GPa": 46.4, "bulk_modulus_bounds_GPa": [46.4, 47.4], "shear_modulus_bounds_GPa": [25.5, 27.1], "universal_anisotropy_index": 0.32, "bulk_over_shear_modulus": 1.78, "young_moduli_along_x_y_z_GPa": [48.9, 48.9, 88.6], "linear_compressibilities_along_x_y_z_per_TPa": [8.27, 8.27, 5.01], "longitudinal_sound_speed_km_per_s": 4.52, "transverse_sound_speed_km_per_s": 2.56, "mean_sound_speed_km_per_s": 2.84, "debye_temperature_K": 300, "minimum_lattice_thermal_conductivity_W_per_m_K": 0.67}, "structure": {"origin_choice": 2, "cell": {"a": 10.669, "c": 18.958}, "sites": [["Er", "8a", 0, 0.25, 0.375], ["Er", "8b", 0, 0.25, 0.125], ["P", "16e", 0.0374, 0, 0.25], ["S", "32g", 0.066, 0.995, 0.66], ["S", "32g", 0.0867, 0.1137, 0.0038]], "relaxed_in": "r²SCAN", "starting_structure": "a measured one from the Crystallography Open Database"}, "ground_state": {"method": "r²SCAN", "program": "our DFT code", "energy_above_hull_meV_per_atom": 11, "magnetic_order_without_4f_moments": "none"}, "notes_on_the_results": {"notes": ["The remaining notes are on the crystal's structure and ground state.", "The crystal lies 11 meV per atom above another structure of this formula, one built by analogy with a form of LuPS₄, in space group P2_1/c."]}, "run_times": {"this_property": ["Our DFT code, r²SCAN relaxation in a fixed cell for the elastic constants, 5 runs (48 atoms, 16 k-points): from 11 s (3 steps) to 50 s (5 steps) on 16 vCPUs (AMD EPYC), summing to 3.0 min."]}}